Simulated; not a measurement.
{"formula": "Ba2PuS6", "space_group": "P4_2/nmc", "property": "altermagnetism and spin splitting", "method": {"name": "r²SCAN+rVV10", "program": "dft", "known_error": "Its classing of a given order agreed with a second analysis for all 137 antiferromagnets in our tests, so it is as sure as the calculated order and structure."}, "notes": ["These values belong to the calculated collinear order, which may well not be the real one, and another order would have others.", "In the calculated order, spins are opposed in all of the Pu–Pu pairs at 5.42 Å and in none at 7.67 Å. The real crystal's pattern can be another.", "The values leave out spin–orbit coupling.", "The remaining notes are on the crystal's structure and ground state.", "A partly filled 5f shell has several states in r²SCAN, and a calculation can end in one that is up to 0.1 eV per atom above the lowest, with another gap and another ranking of the magnetic orders.", "The moments on plutonium are the spins alone, without the orbital moment, which opposes the spin and is usually as large or larger. The real moments on plutonium, and their order, may be quite different, or they may vanish.", "r²SCAN puts the filled 5f levels of plutonium too high and the empty ones too low, so the real gap may be much wider than r²SCAN's.", "With spin–orbit coupling a gap in r²SCAN+rVV10 is usually too narrow, so it needn't be nearer the real one than the gap without.", "r²SCAN+rVV10 can choose the wrong magnetic order, or give one to a crystal that really has none."], "caution": "The crystal's structure or ground state is in some doubt; see the notes after the results.", "structure": {"origin_choice": 2, "cell": {"a": 5.425, "c": 15.689}, "sites": [["Ba", "4c", 0.75, 0.25, 0.1171], ["Pu", "2a", 0.75, 0.25, 0.75], ["S", "4d", 0.25, 0.25, 0.2286], ["S", "8g", 0.25, 0.5594, 0.4166]], "relaxed_in": "r²SCAN+rVV10", "starting_structure": "a guess, made by putting other elements into another crystal's structure, and relaxing or resizing it with learned potentials"}, "values": {"is_altermagnet": false, "largest_spin_moment_within_a_sphere_μB": 3.98}, "ground_state": {"method": "r²SCAN+rVV10", "program": "dft", "energy_above_hull_meV_per_atom": 0, "magnetic_order": "antiferromagnetic"}, "notes_on_the_results": {"notes": ["It isn't an altermagnet, since a translation takes one spin's atoms to the other's, which makes the two spins' bands the same at every k-point. None of the orders that were searched is one.", "The remaining notes are on the crystal's structure and ground state.", "In its magnetic order, a distortion strains the crystal by up to 0.7% and shifts atoms by up to 0.03 Å, which is averaged out in the structure that is given.", "The ground state's band edges weren't searched for again with spin–orbit coupling, so its gap with that may be too wide."]}}